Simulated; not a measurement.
{"formula": "CaYGa3O7", "space_group": "Cmm2", "property": "Pockels effect", "method": {"name": "r²SCAN perturbation theory for χ⁽²⁾, the Raman tensors, the Born charges and the vibrations at Γ, in a clamped cell at 0 K and at low optical frequency", "program": "The DFT code, with our own scripts for combining those by Veithen, Gonze and Ghosez's formula", "known_error": "In our tests of χ⁽²⁾, from which the electrons' part follows, on 17 crystals with gaps over 1.5 eV in r²SCAN, a main entry was typically 15% from the one measured with infrared light and at worst 3 times it, in NaNO₂, and small entries were far rougher."}, "notes": ["The electrons' response keeps r²SCAN's own gap, which is about 3.9 eV on its k-mesh, though a mesh can miss the band edges. The electrons' part of r doesn't rest on the vibrations, and is given for its own best directions.", "The remaining notes are on the crystal's structure and ground state.", "The gap in r²SCAN is typically 20 to 30% too narrow, by our tests."], "values": {"largest_r_pm_per_V": null, "largest_n3r_pm_per_V": null, "largest_n3r_over_the_permittivity_along_the_field_pm_per_V": null, "largest_electrons_part_pm_per_V": 0.18, "refractive_indices_for_light_polarised": {"along a": 1.857, "along b": 1.824, "along c": 1.853}}, "structure": {"cell": {"a": 11.045, "b": 11.114, "c": 5.171}, "sites": [["Ca", "4e", 0, 0.1597, 0], ["Y", "4d", 0.34, 0, 0.0342], ["Ga", "4c", 0.25, 0.25, 0.5185], ["Ga", "4d", 0.1468, 0, 0.4797], ["Ga", "4e", 0, 0.3559, 0.5549], ["O", "2a", 0, 0, 0.3177], ["O", "2b", 0, 0.5, 0.7343], ["O", "4d", 0.1522, 0, 0.8262], ["O", "4e", 0, 0.3708, 0.2077], ["O", "8f", 0.1248, 0.2853, 0.734], ["O", "8f", 0.2253, 0.1222, 0.3011]], "relaxed_in": "r²SCAN", "starting_structure": "a calculated one from the Materials Project"}, "ground_state": {"method": "r²SCAN", "program": "dft", "energy_above_hull_meV_per_atom": 57, "magnetic_order": "none"}, "notes_on_the_results": {"notes": ["No r is given. A vibration at Γ is imaginary, at 72i cm⁻¹, so in r²SCAN the crystal would distort, unless zero-point motion or heat holds it. The ions' response is given only at a minimum. That vibration's kinetic energy is 48% O, 27% Y and 25% Ca. Moving the atoms along the vibration at 72i cm⁻¹ would lower the space group to P2."]}, "run_times": {"this_property": ["r²SCAN DFPT Raman tensors and χ⁽²⁾ with their ground state (24 atoms, 12 k-points, 45-point k-mesh for the density and further k-points of its own for the field's response): 4.5 min on 16 vCPUs (Intel Xeon).", "r²SCAN DFPT Γ-point phonons, permittivity and Born charges with their ground state (24 atoms, 24 k-points, further k-points of its own for the field's response): 2.4 min on 16 vCPUs (Intel Xeon).", "Together these used 1.8 vCPU-hours."]}}